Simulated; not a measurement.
{"formula": "TlAgSeCl6", "space_group": "P312", "property": "electric field gradients and quadrupole couplings", "method": {"name": "r²SCAN+rVV10", "program": "dft", "known_error": "In our tests on 74 crystals, 83 quadrupole couplings of various elements lay typically 10% from the measured ones, and within 25% four times in five, though small ones can be far off."}, "notes": ["The gradients are for atoms at rest. Vzz is the tensor's principal value of largest size. A coupling is the size of eQVzz/h, for the isotope's tabulated quadrupole moment Q (Stone, IAEA, INDC(NDS)-0833, 2021).", "Spin–orbit coupling is left out, which can move the gradients at and beside Tl. In our tests it moved some heavy elements' by next to nothing, and Bi's in Bi₂Se₃ by over half.", "We haven't compared a gradient at Tl with measurement, so the known error doesn't cover it.", "The remaining notes are on the crystal's structure and ground state.", "r²SCAN+rVV10 puts Cu's and Ag's filled d levels too high, so such a compound's gap is typically 1 to 2 eV too narrow, and can close.", "With spin–orbit coupling a gap in r²SCAN+rVV10 is usually too narrow, so it needn't be nearer the real one than the gap without."], "values": {"sites": {"Tl": {"Vzz_1e21_V_per_m2": -2.45, "asymmetry": 0.0}, "Ag": {"Vzz_1e21_V_per_m2": 2.31, "asymmetry": 0.0}, "Se": {"Vzz_1e21_V_per_m2": 0.34, "asymmetry": 0.0}, "Cl": {"Vzz_1e21_V_per_m2": 21.1, "asymmetry": 0.33, "Vzz_axis": "towards a neighbouring Se", "isotope": "35Cl", "quadrupole_coupling_size_MHz": 41.7, "highest_NQR_line_MHz": 21.2}}}, "structure": {"cell": {"a": 6.773, "c": 6.506}, "sites": [["Tl", "1a", 0, 0, 0], ["Ag", "1d", "1/3", "2/3", 0.5], ["Se", "1f", "2/3", "1/3", 0.5], ["Cl", "6l", 0.3842, 0.0333, 0.7164]], "relaxed_in": "r²SCAN+rVV10", "starting_structure": "a calculated one from the Alexandria database"}, "ground_state": {"method": "r²SCAN+rVV10", "program": "dft", "energy_above_hull_meV_per_atom": 76, "magnetic_order": "none"}, "notes_on_the_results": {"notes": ["By Löwdin's projections, Cl's p orbital along the axis of Vzz holds 1.53 electrons, and the two across it 1.92 each on average. These counts move charge from anions to cations, so they compare only between sites with like neighbours, and to about 0.03 electron. In our tests such counts followed large changes of a gradient, but not always those of about 10%."]}, "run_times": {"this_property": ["r²SCAN+rVV10 single point with electric field gradients (9 atoms, 150 k-points): 27 s on 4 vCPUs (Intel Xeon).", "r²SCAN+rVV10 single point (9 atoms, 150 k-points): 30 s on 4 vCPUs (Intel Xeon).", "Together these used 3.8 vCPU-minutes."]}}